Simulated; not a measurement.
{"formula": "Ni3B7O13Cl", "space_group": "F-43c", "property": "surface energy and band edges", "of": {"face": "(1 0 0)", "terminations": ["half a plane of O, with Ni2BCl at 0.84 Å beneath it as cut", "half a plane of O, with 2 O at 0.98 Å and 2 B at 1.20 Å beneath it as cut"]}, "method": {"name": "r²SCAN+U (U = 2.4 eV on Ni) on a slab", "program": "dft"}, "notes": ["The cut leaves half of one plane on each side, and a face that ends in a whole plane can have very different values.", "The slab's two sides differ, so its energy and stress are their means, and any pair of numbers is in the order of the terminations.", "The slab is bare and stoichiometric. A learned potential (PET-OMat) chose its cut and starting positions, from which r²SCAN+U relaxed it, with its middle held.", "The remaining notes are on the crystal's structure and ground state.", "In our tests on oxides of divalent Mn or Ni, the gap in r²SCAN with a U was mostly too narrow, by up to 1.8 eV.", "r²SCAN+U can choose the wrong magnetic order, or give one to a crystal that really has none."], "caution": "Some of these results are doubtful; see the notes after them.", "values": {"mean_surface_energy_J_per_m2": null, "ionisation_energy_eV": null, "electron_affinity_eV": null}, "structure": {"cell": {"a": 11.988}, "sites": [["Ni", "24c", 0, 0.25, 0.25], ["B", "24d", 0.25, 0, 0], ["B", "32e", 0.0805, 0.0805, 0.0805], ["O", "8a", 0, 0, 0], ["O", "96h", 0.0182, 0.0984, 0.1803], ["Cl", "8b", 0.25, 0.25, 0.25]], "relaxed_in": "r²SCAN+U (U = 2.4 eV on Ni)", "starting_structure": "a calculated one from the Materials Cloud three-dimensional crystals database, as copied in the data set Massive Atomic Diversity", "slab": {"atoms": 144, "thickness_A": 18.0, "surface_cell": {"a": 8.48, "b": 8.48, "gamma": 90.0}}}, "ground_state": {"method": "r²SCAN+U", "program": "dft", "energy_above_hull_meV_per_atom": 13, "magnetic_order": "antiferromagnetic"}, "notes_on_the_results": {"notes": ["The slab, or the cell that it's set against, may not have kept the crystal's state of spins and orbitals, since the slab has under a quarter of that cell's gap. More than 3.5 Å below the face, neighbouring atoms move 0.5 Å against each other as the slab relaxes, so it may no longer be a piece of this crystal. So its figures are unreliable, and none is given as a value.", "The cut breaks 8.3 Ni–O (2.01 Å), 5.6 B–O (1.43 to 1.46 Å) and 2.8 Ni–Cl (3.00 Å) bonds per nm², for the two new faces together.", "In the slab's middle, the orbitals that have a U started from the crystal's own filling. Near its faces they went on from a thinner slab's, which had started from that too. The free atoms were slightly shaken. Some or all of the outer Ni ions ended in another filling than the crystal's. The outer ions' other fillings weren't searched, and one may lie lower.", "The remaining notes are on the crystal's structure and ground state.", "The crystal lies 13 meV per atom above another structure of this formula, in space group Pca2_1."], "on_the_method": {"known_error": "None applies, since it gives no value."}}, "run_times": {"this_property": ["The learned potential PET-OMat, first guess at the structure, which DFT may not use (48 atoms): 13 s on 4 vCPUs (AMD EPYC).", "The learned potential PET-OMat, screening and relaxations of candidate slabs, 8 runs: from 7 s (at most 96 atoms) to 12 min (at most 200 atoms, 4 faces) on 16 vCPUs, summing to 36 min.", "r²SCAN+U relaxation in a fixed cell, 10 runs (spin-polarised): from 2.1 min (48 atoms, 36 k-points, 8 steps) to 55 min (144 atoms, 25 k-points, cell with vacuum, 9 steps) on 16 vCPUs, summing to 1.9 h.", "r²SCAN+U relaxation in a fixed cell, 3 runs (spin-polarised): from 11 min (48 atoms, 504 k-points, 9 steps) to 1.7 h (240 atoms, 15 k-points, cell with vacuum, 15 steps) on 32 vCPUs (Intel Xeon), summing to 2.1 h.", "r²SCAN+U single point, 23 runs (spin-polarised): from 28 s (48 atoms, 36 k-points) to 72 min (288 atoms, 6 k-points, cell with vacuum) on 16 vCPUs, summing to 6.6 h.", "r²SCAN+U single point, 5 runs (spin-polarised, cell with vacuum): from 25 min (240 atoms, 28 k-points) to 2.3 h (288 atoms, 21 k-points) on 32 vCPUs (Intel Xeon), summing to 6.8 h.", "r²SCAN+U single point with band energies, 3 runs (spin-polarised): from 10 s (48 atoms, 16 k-points, bands at 1 k-point) to 37 min (144 atoms, 49 k-points, bands at 20 k-points, cell with vacuum) on 16 vCPUs, summing to 49 min.", "r²SCAN+U single point with band energies (240 atoms, 28 k-points, bands at 17 k-points, spin-polarised, cell with vacuum): 44 min on 32 vCPUs (Intel Xeon).", "HSE06 single point (48 atoms, 16 k-points, spin-polarised): 42 s on 16 vCPUs (AMD EPYC).", "Together these used 465 vCPU-hours.", "These runs were for 8 cuts of its faces together."]}}